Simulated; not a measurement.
{"formula": "TlPuO(AsO4)", "space_group": "C2/c", "property": "Bader charges", "method": {"name": "r²SCAN+U (U = 1 eV on Pu), with Bader's analysis of the density", "program": "our DFT code", "known_error": "In our tests on over 100 crystals, our DFT code's and VASP's mean charges of an element differed by 0.01 e in the median, and by about 0.3 e at most, in perchlorates, where our DFT code's match a calculation with all the electrons."}, "notes": ["Sites are numbered by element in the order of the structure's list, and are given only where an element's atoms differ by 0.05 e or more.", "A Bader charge is not an oxidation state: in a salt it's usually smaller, and in an alloy it also counts how the atoms share the space.", "Our own script averages the atoms' charges, and gives any maximum of the density on a bond between two like atoms of a non-metal or metalloid to those atoms.", "The values leave out spin–orbit coupling.", "The remaining notes are on the crystal's structure and ground state.", "r²SCAN+U can choose the wrong magnetic order, or give one to a crystal that really has none."], "caution": "The crystal's structure or ground state is in some doubt; see the notes after the results.", "values": {"mean_charges_e": {"Tl": 0.8, "Pu": 2.54, "As": 2.84, "O": -1.24}, "charges_of_unlike_sites_e": {"O1": -1.15, "O2": -1.25, "O3": -1.26}, "mean_basin_volumes_Å3": {"Tl": 28.8, "Pu": 16.6, "As": 8.0, "O": 16.2}}, "structure": {"cell": {"a": 7.509, "b": 10.021, "c": 7.969, "beta": 116.46}, "sites": [["Tl", "4e", 0, 0.3296, 0.25], ["Pu", "4a", 0, 0, 0], ["As", "4e", 0, 0.6888, 0.25], ["O", "4e", 0, 0.0664, 0.25], ["O", "8f", 0.0849, 0.2129, 0.6267], ["O", "8f", 0.1843, 0.411, 0.8983]], "relaxed_in": "r²SCAN+U (U = 1 eV on Pu)", "starting_structure": "a calculated one from the Alexandria database"}, "ground_state": {"method": "r²SCAN+U", "program": "our DFT code", "energy_above_hull_meV_per_atom": 38, "magnetic_order": "ferromagnetic", "kind_of_order_is_decided_in_this_method": false}, "notes_on_the_results": {"notes": ["The remaining notes are on the crystal's structure and ground state.", "The ground state's moments on plutonium are the spins alone, without the orbital moments that spin–orbit coupling brings. The real moments on plutonium, and their order, may be quite different, or they may vanish.", "The magnetic order is undecided, since the lowest states are too close to rank with confidence."]}, "run_times": {"this_property": ["Our DFT code, r²SCAN+U single point with Bader charges (16 atoms, 180 k-points, spin-polarised): 49 s on 16 vCPUs (Intel Xeon)."]}}